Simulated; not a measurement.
{"formula": "RbYVCl6", "space_group": "P-31c", "property": "effective masses", "method": {"name": "r²SCAN+U+rVV10 without spin–orbit coupling or phonons, as the bare bands' conductivity masses, averaged over each edge's carriers at 300 K", "program": "The DFT code and BoltzTraP2 26.3.1"}, "notes": ["A carrier's mass is the harmonic mean over directions.", "The distance to the next band is the least at one k-point, among the states within 0.1 eV of the edge.", "A density-of-states mass is that of one band with both spins which would hold as many carriers.", "The moments are held in their order, which a real crystal may have lost at 300 K. Another order, even of nearly the same energy, can halve or double a heavy mass.", "Values are capped at 50 mₑ. A heavier mass is only rough, and the interpolation's noise can make it far too light.", "These masses can depend strongly on the U, and with the same U two codes differed by a quarter in one of our tests. Real carriers in such a crystal may hop as small polarons, which are left out.", "The remaining notes are on the crystal's structure and ground state.", "In our tests on five chlorides and bromides, the gap in r²SCAN with a U was up to 1.5 eV too narrow.", "r²SCAN+U+rVV10 can choose the wrong magnetic order, or give one to a crystal that really has none."], "caution": "Some of these results are doubtful; see the notes after them.", "structure": {"cell": {"a": 6.624, "c": 14.452}, "sites": [["Rb", "2b", 0, 0, 0], ["Y", "2c", "1/3", "2/3", 0.25], ["V", "2d", "2/3", "1/3", 0.25], ["Cl", "12i", 0.0155, 0.3728, 0.6484]], "relaxed_in": "r²SCAN+U+rVV10 (U = 1 eV on V)", "starting_structure": "a calculated one from the Alexandria database"}, "values": {"electron_mass_mₑ": 6.0, "electron_masses_by_direction_mₑ": {"in the ab plane": 4.3, "along c": 30}, "electron_density_of_states_mass_mₑ": 11, "effective_density_of_conduction_states_at_300_K_per_cm3": 9e+20, "conduction_bottom_at": "M", "distance_to_the_next_conduction_band_of_its_spin_eV": 0.0, "distance_to_the_conduction_bottom_of_the_other_spin_eV": 0.01, "hole_mass_mₑ": "over 50", "hole_masses_by_direction_mₑ": {"in the ab plane": 50, "along c": "over 50"}, "hole_density_of_states_mass_mₑ": 22, "effective_density_of_valence_states_at_300_K_per_cm3": 2.7e+21, "valence_top_at": "M", "distance_to_the_next_valence_band_of_its_spin_eV": 0.0, "distance_to_the_valence_top_of_the_other_spin_eV": 2.44}, "ground_state": {"method": "r²SCAN+U+rVV10", "program": "dft", "energy_above_hull_meV_per_atom": 37, "magnetic_order": "ferromagnetic", "kind_of_order_is_decided_in_this_method": false}, "notes_on_the_results": {"notes": ["Holes, whose edge lies at M: 49.6 mₑ in the ab plane and 120 along c, with a harmonic mean of 61. Their density-of-states mass, that of one band with both spins which would hold as many carriers as all their valleys do, is 22.4 mₑ. At the edge's own wavevector, the next band of its spin lies 0.02 eV lower. Among the states within 0.1 eV of the edge, that vertical distance falls to zero. The other spin's edge lies about 2.44 eV lower.", "A check of the slopes at some points suggests that the interpolation makes the holes about 9% too heavy.", "The remaining notes are on the crystal's structure and ground state.", "The magnetic order is undecided, since the lowest states are too close to rank with confidence."], "on_the_method": {"known_error": "We have no test on magnets or on bands as narrow as its electrons' and holes', whose masses depend strongly on the functional and the U, and whose real carriers often hop as small polarons."}}, "run_times": {"this_property": ["r²SCAN+U+rVV10 single point with band energies, 5 runs (18 atoms, 75 k-points, spin-polarised): from 18 s (bands at 17 k-points) to 3.7 min (bands at 320 k-points) on 16 vCPUs (Intel Xeon), summing to 7.2 min.", "BoltzTraP2, band interpolation and Boltzmann transport (18 atoms, 20 bands, 136 irreducible k-points): 6 s on 4 vCPUs (AMD EPYC).", "Together these used 1.9 vCPU-hours."]}}